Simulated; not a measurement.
{"formula": "Fe3PdAs4", "space_group": "Pm", "property": "Bader charges", "method": {"name": "r²SCAN, with Bader's analysis of the density", "program": "our DFT code", "known_error": "In our tests on over 100 crystals, our DFT code's and VASP's mean charges of an element differed by 0.01 e in the median, and by about 0.3 e at most, in perchlorates, where our DFT code's match a calculation with all the electrons."}, "notes": ["Sites are numbered by element in the order of the structure's list, and are given only where an element's atoms differ by 0.05 e or more.", "A Bader charge is not an oxidation state: in a salt it's usually smaller, and in an alloy it also counts how the atoms share the space.", "Our own script averages the atoms' charges, and gives any maximum of the density on a bond between two like atoms of a non-metal or metalloid to those atoms.", "Electrons between the atoms, as in an electride, count as an atom's unless the density has a maximum there.", "The remaining notes are on the crystal's structure and ground state.", "r²SCAN puts the magnetic metals Cr, Fe and Co too low in energy beside many of their compounds, so one that has been made can seem unstable, most of all where that element is among its competing phases.", "r²SCAN can give a metal moments that are too large, or that the real one lacks, and can choose the wrong order."], "structure": {"cell": {"a": 5.619, "b": 3.44, "c": 6.204, "beta": 90.07}, "sites": [["Fe", "1a", 0, 0, 0], ["Fe", "1a", 0.4985, 0, 0.9095], ["Fe", "1b", 0.5086, 0.5, 0.5023], ["Pd", "1b", 0.0109, 0.5, 0.4126], ["As", "1a", 0.3161, 0, 0.2773], ["As", "1a", 0.7848, 0, 0.6392], ["As", "1b", 0.2181, 0.5, 0.7903], ["As", "1b", 0.7075, 0.5, 0.1236]], "relaxed_in": "r²SCAN", "starting_structure": "a guess, made by putting other elements into another crystal's structure, and relaxing or resizing it with learned potentials"}, "values": {"mean_charges_e": {"Fe": 0.52, "Pd": -0.11, "As": -0.37}, "charges_of_unlike_sites_e": {"As1": -0.29, "As2": -0.33, "As3": -0.45, "As4": -0.39}, "mean_basin_volumes_Å3": {"Fe": 11.0, "Pd": 15.7, "As": 17.8}}, "ground_state": {"method": "r²SCAN", "program": "our DFT code", "energy_above_hull_meV_per_atom": 59, "magnetic_order": "ferrimagnetic"}, "run_times": {"this_property": ["Our DFT code, r²SCAN single point with Bader charges (8 atoms, 672 k-points, spin-polarised): 1.9 min on 16 vCPUs (AMD EPYC)."]}}